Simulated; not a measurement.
{"formula": "C13H17N5OS2Zn", "space_group": "P-1", "property": "electric field gradients and quadrupole couplings", "method": {"name": "r²SCAN+rVV10", "program": "dft", "known_error": "In our tests on 74 crystals, 83 quadrupole couplings of various elements lay typically 10% from the measured ones, and within 25% four times in five, though small ones can be far off."}, "notes": ["The gradients are for atoms at rest. Vzz is the tensor's principal value of largest size. A coupling is the size of eQVzz/h, for the isotope's tabulated quadrupole moment Q (Stone, IAEA, INDC(NDS)-0833, 2021). A site's number counts its element's sites in the structure's order.", "Our tests had no ²H, and no ¹⁴N in a molecule. Where water or a CH₃, NH₃ or NH₄ group turns, a measured coupling is an average, and can be far smaller.", "The remaining notes are on the crystal's structure and ground state.", "In a crystal of molecules, the gap in r²SCAN+rVV10 was typically 35 to 45% narrower than by G₀W₀ in our tests."], "caution": "Some of these results are doubtful; see the notes after them.", "structure": {"cell": {"a": 7.955, "b": 9.054, "c": 12.358, "alpha": 74.77, "beta": 74.22, "gamma": 71.04}, "sites": [["Zn", "2i", 0.2298, 0.1744, 0.2414], ["C", "2i", 0.0155, 0.442, 0.3633], ["C", "2i", 0.0707, 0.0489, 0.6825], ["C", "2i", 0.1204, 0.6303, 0.6553], ["C", "2i", 0.1517, 0.8716, 0.6921], ["C", "2i", 0.1921, 0.1932, -0.0015], ["C", "2i", 0.2513, 0.6089, 0.969], ["C", "2i", 0.2553, 0.749, 0.9929], ["C", "2i", 0.3166, 0.5992, 0.2967], ["C", "2i", 0.3139, 0.4603, 0.2547], ["C", "2i", 0.3891, 0.5383, 0.8864], ["C", "2i", 0.3986, 0.8134, 0.9328], ["C", "2i", 0.4538, 0.8786, 0.3883], ["C", "2i", 0.4727, 0.3896, 0.1696], ["O", "2i", 0.0725, 0.1299, 0.5663], ["N", "2i", 0.0399, 0.8016, 0.6541], ["N", "2i", 0.1797, 0.1551, 0.0987], ["N", "2i", 0.1855, 0.3926, 0.2845], ["N", "2i", 0.3608, 0.9812, 0.3326], ["N", "2i", 0.4699, 0.254, 0.1463], ["H", "2i", 0.0383, 0.4285, 0.6485], ["H", "2i", 0.0258, 0.8578, 0.5724], ["H", "2i", 0.0712, 0.9253, 0.2726], ["H", "2i", 0.0377, 0.3966, 0.4511], ["H", "2i", 0.1533, 0.5742, 0.7396], ["H", "2i", 0.1451, 0.0952, 0.7224], ["H", "2i", 0.1547, 0.8181, 0.7819], ["H", "2i", 0.1418, 0.5551, 1.0144], ["H", "2i", 0.149, 0.8082, 0.0559], ["H", "2i", 0.1933, 0.1455, 0.5356], ["H", "2i", 0.2464, 0.6066, 0.5908], ["H", "2i", 0.1926, 0.6426, 0.3569], ["H", "2i", 0.2917, 0.846, 0.6423], ["H", "2i", 0.3376, 0.6971, 0.2254], ["H", "2i", 0.388, 0.4288, 0.8669], ["H", "2i", 0.4087, 0.9226, 0.9479], ["H", "2i", 0.4319, 0.566, 0.3388], ["S", "2i", 0.2096, 0.2411, 0.8614], ["S", "2i", 0.4202, 0.2659, 0.535]], "relaxed_in": "r²SCAN+rVV10", "starting_structure": "a measured one from the Crystallography Open Database"}, "values": {"sites": {"Zn": {"Vzz_1e21_V_per_m2": -1.01, "asymmetry": 0.87, "isotope": "67Zn", "quadrupole_coupling_size_MHz": 2.97, "highest_NQR_line_MHz": 0.803}, "C1": {"Vzz_1e21_V_per_m2": 2.64, "asymmetry": 0.22}, "C2": {"Vzz_1e21_V_per_m2": 3.95, "asymmetry": 0.25}, "C3": {"Vzz_1e21_V_per_m2": 2.41, "asymmetry": 0.44}, "C4": {"Vzz_1e21_V_per_m2": 2.73, "asymmetry": 0.18}, "C5": {"Vzz_1e21_V_per_m2": -3.5, "asymmetry": 0.05}, "C6": {"Vzz_1e21_V_per_m2": 3.9, "asymmetry": 0.03}, "C7": {"Vzz_1e21_V_per_m2": 3.27, "asymmetry": 0.03}, "C8": {"Vzz_1e21_V_per_m2": 0.97, "asymmetry": 0.61}, "C9": {"Vzz_1e21_V_per_m2": 3.84, "asymmetry": 0.12}, "C10": {"Vzz_1e21_V_per_m2": 3.3, "asymmetry": 0.16}, "C11": {"Vzz_1e21_V_per_m2": 3.33, "asymmetry": 0.71}, "C12": {"Vzz_1e21_V_per_m2": -3.32, "asymmetry": 0.05}, "C13": {"Vzz_1e21_V_per_m2": 2.38, "asymmetry": 0.77}, "O": {"Vzz_1e21_V_per_m2": -16.7, "asymmetry": 0.87, "isotope": "17O", "quadrupole_coupling_size_MHz": 10.4, "highest_NQR_line_MHz": 2.8}, "N1": {"Vzz_1e21_V_per_m2": -7.67, "asymmetry": 0.33, "Vzz_axis": "at 64° to the line to its nearest atom, an H", "isotope": "14N", "quadrupole_coupling_size_MHz": 3.79, "highest_NQR_line_MHz": 3.15}, "N2": {"Vzz_1e21_V_per_m2": -2.18, "asymmetry": 0.13, "Vzz_axis": "towards a neighbouring C", "isotope": "14N", "quadrupole_coupling_size_MHz": 1.08, "highest_NQR_line_MHz": 0.842}, "N3": {"Vzz_1e21_V_per_m2": -6.89, "asymmetry": 0.02, "Vzz_axis": "at 58° to its shortest bond (to C)", "isotope": "14N", "quadrupole_coupling_size_MHz": 3.4, "highest_NQR_line_MHz": 2.57}, "N4": {"Vzz_1e21_V_per_m2": -2.0, "asymmetry": 0.19, "Vzz_axis": "towards a neighbouring C", "isotope": "14N", "quadrupole_coupling_size_MHz": 0.988, "highest_NQR_line_MHz": 0.788}, "N5": {"Vzz_1e21_V_per_m2": -7.96, "asymmetry": 0.21, "Vzz_axis": "at 59° to its shortest bond (to C)", "isotope": "14N", "quadrupole_coupling_size_MHz": 3.93, "highest_NQR_line_MHz": 3.16}, "H1": {"Vzz_1e21_V_per_m2": 2.66, "asymmetry": 0.05, "isotope": "2H", "quadrupole_coupling_size_MHz": 0.184, "highest_NQR_line_MHz": 0.14}, "H2": {"Vzz_1e21_V_per_m2": 3.15, "asymmetry": 0.12, "isotope": "2H", "quadrupole_coupling_size_MHz": 0.218, "highest_NQR_line_MHz": 0.17}, "H3": {"Vzz_1e21_V_per_m2": 2.71, "asymmetry": 0.06, "isotope": "2H", "quadrupole_coupling_size_MHz": 0.187, "highest_NQR_line_MHz": 0.143}, "H4": {"Vzz_1e21_V_per_m2": 2.64, "asymmetry": 0.05, "isotope": "2H", "quadrupole_coupling_size_MHz": 0.182, "highest_NQR_line_MHz": 0.139}, "H5": {"Vzz_1e21_V_per_m2": 2.66, "asymmetry": 0.05, "isotope": "2H", "quadrupole_coupling_size_MHz": 0.184, "highest_NQR_line_MHz": 0.14}, "H6": {"Vzz_1e21_V_per_m2": 2.63, "asymmetry": 0.07, "isotope": "2H", "quadrupole_coupling_size_MHz": 0.182, "highest_NQR_line_MHz": 0.139}, "H7": {"Vzz_1e21_V_per_m2": 2.71, "asymmetry": 0.07, "isotope": "2H", "quadrupole_coupling_size_MHz": 0.188, "highest_NQR_line_MHz": 0.144}, "H8": {"Vzz_1e21_V_per_m2": 2.82, "asymmetry": 0.03, "isotope": "2H", "quadrupole_coupling_size_MHz": 0.195, "highest_NQR_line_MHz": 0.148}, "H9": {"Vzz_1e21_V_per_m2": 2.82, "asymmetry": 0.04, "isotope": "2H", "quadrupole_coupling_size_MHz": 0.195, "highest_NQR_line_MHz": 0.148}, "H10": {"Vzz_1e21_V_per_m2": 3.82, "asymmetry": 0.16, "isotope": "2H", "quadrupole_coupling_size_MHz": 0.264, "highest_NQR_line_MHz": 0.209}, "H11": {"Vzz_1e21_V_per_m2": 2.63, "asymmetry": 0.03, "isotope": "2H", "quadrupole_coupling_size_MHz": 0.182, "highest_NQR_line_MHz": 0.138}, "H12": {"Vzz_1e21_V_per_m2": 2.77, "asymmetry": 0.04, "isotope": "2H", "quadrupole_coupling_size_MHz": 0.191, "highest_NQR_line_MHz": 0.145}, "H13": {"Vzz_1e21_V_per_m2": 2.56, "asymmetry": 0.05, "isotope": "2H", "quadrupole_coupling_size_MHz": 0.177, "highest_NQR_line_MHz": 0.135}, "H14": {"Vzz_1e21_V_per_m2": 2.77, "asymmetry": 0.03, "isotope": "2H", "quadrupole_coupling_size_MHz": 0.191, "highest_NQR_line_MHz": 0.145}, "H15": {"Vzz_1e21_V_per_m2": 2.75, "asymmetry": 0.06, "isotope": "2H", "quadrupole_coupling_size_MHz": 0.19, "highest_NQR_line_MHz": 0.145}, "H16": {"Vzz_1e21_V_per_m2": 2.8, "asymmetry": 0.08, "isotope": "2H", "quadrupole_coupling_size_MHz": 0.193, "highest_NQR_line_MHz": 0.149}, "H17": {"Vzz_1e21_V_per_m2": 2.7, "asymmetry": 0.03, "isotope": "2H", "quadrupole_coupling_size_MHz": 0.186, "highest_NQR_line_MHz": 0.141}, "S1": {"Vzz_1e21_V_per_m2": 20.5, "asymmetry": 0.02, "isotope": "33S", "quadrupole_coupling_size_MHz": 34.4, "highest_NQR_line_MHz": 17.2}, "S2": {"Vzz_1e21_V_per_m2": 21.0, "asymmetry": 0.08, "isotope": "33S", "quadrupole_coupling_size_MHz": 35.3, "highest_NQR_line_MHz": 17.7}}}, "ground_state": {"method": "r²SCAN+rVV10", "program": "dft", "energy_above_hull_meV_per_atom": 204, "magnetic_order": "none"}, "notes_on_the_results": {"notes": ["By Löwdin's projections, N1's p orbital along the axis of Vzz holds 1.68 electrons, and the two across it 1.22 each on average; N3's p orbital along the axis of Vzz holds 1.58 electrons, and the two across it 1.20 each on average; N5's p orbital along the axis of Vzz holds 1.60 electrons, and the two across it 1.18 each on average. These counts move charge from anions to cations, so they compare only between sites with like neighbours, and to about 0.03 electron. In our tests such counts followed large changes of a gradient, but not always those of about 10%.", "Where the asymmetry is near 1, Vzz's sign and axis say little.", "The remaining notes are on the crystal's structure and ground state.", "Its volume ends 7% smaller than in the measured structure from which it began. The calculation leaves out thermal and zero-point expansion."]}, "run_times": {"this_property": ["r²SCAN+rVV10 single point with electric field gradients (78 atoms, 60 k-points): 57 s on 16 vCPUs (Intel Xeon).", "r²SCAN+rVV10 single point (78 atoms, 60 k-points): 31 s on 16 vCPUs (AMD EPYC).", "Together these used 23 vCPU-minutes."]}}